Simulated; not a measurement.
{"formula": "Al4SiC4", "space_group": "P6_3mc", "property": "surface energy and band edges", "of": {"face": "(2 1 -3 0)", "termination": "Al3C2, with Al2Si2C4 at 0.36 Å beneath it as cut"}, "method": {"name": "r²SCAN on a slab, with HSE06 for the band edges that are marked so", "program": "dft", "known_error": "In our tests on ten faces, ionisation energies were on average 0.4 eV off in HSE06 and 0.8 in r²SCAN, and up to 1.1 and 1.7 too low (MgO), and seven faces' affinities 0.3 and 0.4 eV off on average, and up to 0.9 and 1.2; the surface energy is untested."}, "notes": ["The band edges are the crystal's own, and leave out the face's states in the gap.", "The cut breaks 12.8 Al–C (1.92 to 2.15 Å) and 3.2 Si–C (1.98 Å) bonds per nm², for the two new faces together.", "The slab is bare and stoichiometric. A learned potential (PET-OMat) chose its cut and starting positions, from which r²SCAN relaxed it, with its middle held. A reconstruction may have been missed.", "The remaining notes are on the crystal's structure and ground state.", "The gap in r²SCAN is typically 20 to 30% too narrow, by our tests."], "caution": "The crystal's structure or ground state is in some doubt; see the notes after the results.", "structure": {"cell": {"a": 3.276, "c": 21.687}, "sites": [["Al", "2a", 0, 0, 0], ["Al", "2b", "1/3", "2/3", 0.0849], ["Al", "2b", "1/3", "2/3", 0.3035], ["Al", "2b", "1/3", "2/3", 0.8956], ["Si", "2a", 0, 0, 0.1858], ["C", "2a", 0, 0, 0.1], ["C", "2a", 0, 0, 0.3488], ["C", "2b", "1/3", "2/3", 0.2132], ["C", "2b", "1/3", "2/3", 0.9836]], "relaxed_in": "r²SCAN", "starting_structure": "a measured one from the Crystallography Open Database", "slab": {"atoms": 270, "thickness_A": 16.1, "surface_cell": {"a": 8.67, "b": 21.69, "gamma": 90.0}}}, "values": {"surface_energy_J_per_m2": 1.97, "ionisation_energy_eV": 4.66, "electron_affinity_eV": 3.18, "ionisation_energy_hse06_eV": 4.97, "electron_affinity_hse06_eV": 3.04, "gap_at_face_eV": 1.12, "filled_surface_states_above_valence_top_eV": 0.16, "empty_surface_states_below_conduction_bottom_eV": 0.19, "tensile_surface_stress_averaged_over_directions_N_per_m": 1.0, "outer_atoms_move_out_from_slab_middle_A": {"Al": {"least": -0.35, "greatest": 0.15}, "C": {"least": -0.29, "greatest": 0.22}}}, "ground_state": {"method": "r²SCAN", "program": "dft", "energy_above_hull_meV_per_atom": 51, "magnetic_order": "none"}, "notes_on_the_results": {"notes": ["The remaining notes are on the crystal's structure and ground state.", "Learned potentials relaxed some other structures of this formula and put them higher, and DFT didn't calculate them, so one may still be lower."]}, "run_times": {"this_property": ["The learned potential PET-OMat, first guess at the structure, which DFT may not use (18 atoms): 10 s on 4 vCPUs (AMD EPYC).", "The learned potential PET-OMat, screening and relaxations of candidate slabs, 6 runs: from 12 s (at most 128 atoms) to 2.9 min (at most 128 atoms, 10 faces) on 16 vCPUs, summing to 9.8 min.", "r²SCAN single point, 5 runs: from 4 s (18 atoms, 98 k-points) to 27 s (18 atoms, 216 k-points) on 4 vCPUs (AMD EPYC), summing to 64 s.", "r²SCAN single point, 10 runs: from 28 s (18 atoms, 1,173 k-points) to 11 min (270 atoms, 3 k-points, cell with vacuum) on 16 vCPUs, summing to 24 min.", "r²SCAN relaxation in a fixed cell, 7 runs (cell with vacuum): from 2.5 min (72 atoms, 5 k-points, 8 steps) to 17 min (270 atoms, 2 k-points, 6 steps) on 16 vCPUs, summing to 57 min.", "r²SCAN single point with band energies, 3 runs (cell with vacuum): from 5.5 min (108 atoms, 51 k-points, bands at 16 k-points) to 23 min (270 atoms, 3 k-points, bands at 10 k-points) on 16 vCPUs (AMD EPYC), summing to 37 min.", "r²SCAN single point with band energies, 2 runs (18 atoms, bands at 1 k-point): 3 s (49 k-points) and 4 s (128 k-points) on 4 vCPUs (AMD EPYC).", "HSE06 single point, 3 runs: from 38 s (18 atoms, 128 k-points) to 12 min (72 atoms, 7 k-points, cell with vacuum) on 16 vCPUs, summing to 25 min.", "HSE06 single point (180 atoms, 2 k-points, cell with vacuum): 33 min on 32 vCPUs (AMD EPYC).", "Together these used 58 vCPU-hours.", "These runs were for 4 cuts of its faces together."]}}